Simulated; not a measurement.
{"formula": "PdSCl4", "space_group": "C2/c", "property": "band gap", "method": {"name": "HSE06, without phonons or spin–orbit coupling, but for the values that name the coupling", "program": "dft", "known_error": "We have no test on such crystals, and in our tests on nine compounds of Pd, Pt or Ir without moments, none an oxide, fluoride or chloride, HSE06 missed the measured gap by 0.3 eV on average, either way."}, "notes": ["HSE06's band edges were sought on its k-mesh, at points where the ground state's bands lie at or near their edges, and where its own levels pointed to a narrower gap. So a place that symmetry doesn't fix is usually taken from those bands, and is only rough.", "Coordinates of k are in the reciprocal axes of the conventional cell."], "values": {"band_gap_eV": 1.32, "gap_type": "indirect", "valence_top_at": "Γ", "conduction_bottom_at": "near k = (0.4, 1, −0.5)", "least_direct_gap_eV": 1.37, "least_direct_gap_at": "near k = (0.4, 1, −0.5)", "band_gap_with_spin_orbit_eV": 1.33}, "structure": {"cell": {"a": 6.56, "b": 21.433, "c": 6.738, "beta": 104.24}, "sites": [["Pd", "4e", 0, -0.0002, 0.25], ["S", "4e", 0, 0.3837, 0.25], ["Cl", "8f", 0.224, 0.3253, 0.4094], ["Cl", "8f", 0.2485, 0.0034, 0.0598]], "relaxed_in": "r²SCAN+rVV10", "starting_structure": "a calculated one from the Alexandria database"}, "ground_state": {"method": "r²SCAN+rVV10", "program": "dft", "energy_above_hull_meV_per_atom": 155, "band_gap_eV": 0.33, "magnetic_order": "none"}, "notes_on_the_results": {"notes": ["The gap with spin–orbit coupling is HSE06's, plus the 0.01 eV that the coupling adds to the gap in r²SCAN on this structure."]}, "run_times": {"this_property": ["HSE06 single point with band energies (12 atoms, 40 k-points, bands at 5 k-points): 34 s on 32 vCPUs (Intel Xeon).", "r²SCAN single point (12 atoms, 36 k-points): 6 s on 4 vCPUs (AMD EPYC).", "r²SCAN single point (12 atoms, 108 k-points): 10 s on 16 vCPUs (Intel Xeon).", "r²SCAN single point with band energies (12 atoms, 60 k-points, bands at 117 k-points): 18 s on 16 vCPUs (Intel Xeon).", "r²SCAN single point with band energies (12 atoms, 60 k-points, bands at 16 k-points): 9 s on 4 vCPUs (AMD EPYC).", "r²SCAN+SOC single point with band energies (12 atoms, 40 k-points, with a search for the band edges over many further k-points): 9 s on 16 vCPUs (AMD EPYC).", "Together these used 29 vCPU-minutes.", "Of these, the runs added for a study of the band edges with spin–orbit coupling (methods run: r²SCAN, r²SCAN+SOC) used 11 vCPU-minutes.", "A calculation may also rest on runs that weren't added for it."]}}